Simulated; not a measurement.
{"material": "amorphous SiO₂/largely crystalline HfO₂ with an oxide layer of 75% Po and 25% In", "family": "dipole layers between amorphous silica and largely crystalline hafnia", "design": {"dopant": "Po", "codopant": "In", "share": 25}, "added_cations_1e14_per_cm2": {"In": 1.81, "Po": 5.44}, "method": "Learned potentials made this structure. NEP89 quenched the two films, and PET-MAD relaxed them, and then, with every mass set to 25 u, melted the middle of the stack at 5000 K, held it at 3200 K for 4.5 ps, cooled it to 1400 K in 9 ps and then to 100 K, and relaxed it. r²SCAN at 500 eV (PAW, Γ point, dipole correction) then relaxed it for up to 12 steps, towards 0.12 eV/Å. Atoms tagged 0 stayed where the potentials put them, and those tagged 2 moved as one body. The undoped stacks' and crystalline oxides' values were calculated beforehand in the DFT code, with the same PAW files. A threshold shift is the vacuum step of a blank, which is the same stack with a layer of HfO₂, less this stack's.", "check_against_measurements": "This method missed its check: for six elements, differences between mean shifts were 0.32 V off, where 0.25 was allowed and predicting no change gives 0.44. That supports a large change's direction, and not its size. The other quantities are unchecked. No measured shift was compared for In. No measured shift was compared for Po.", "limits": "There is no silicon channel, gate metal or fixed charge, and the layer was put at the interface by hand. The potentials have no explicit long-range electrostatics. PET-MAD's energies favour large dipoles more than r²SCAN's do, so it probably exaggerates differences between layers. The slab's free faces can set its gap. The melt's height is fixed by an assumed volume for each oxide, which the added thickness mostly repeats.", "note": "This is one small glass. Its step scatters from glass to glass by 0.6 to 1.2 V, depending on the layer, so only the mean of many is a prediction. A state's shares are as the DFT code divides it among the atoms, and another division would give other shares.", "zero_of_the_shifts": "The blank only adds HfO₂ to HfO₂, which should shift nothing, yet its vacuum step lies 0.26 ± 0.05 V from that of the stack with no layer, for an unknown cause. So the zero of these shifts is unsure by about that much, and those from the blank were mostly more negative than the measured ones.", "threshold_shift_of_all_cells_V": {"mean": -0.716, "standard_error": 0.068, "cells": 125, "mean_from_the_stack_with_no_layer": -0.455}, "r2SCAN": {"vacuum_step_hafnia_less_silica_eV": -0.126, "slab_gap_eV": 2.783, "highest_filled_state_shares": {"O": 0.95, "Si": 0.0, "Hf": 0.04, "In": 0.0, "Po": 0.0}, "lowest_empty_state_shares": {"O": 0.47, "Si": 0.02, "Hf": 0.01, "In": 0.05, "Po": 0.44}, "threshold_shift_V": -1.226, "largest_force_left_eV_per_angstrom": 0.084, "dopants": {"In": {"effective_coordination_number": 4.33, "oxygen_bond_angstrom": 2.123, "share_of_its_oxygens_on_Si": 0.0, "share_of_its_oxygens_on_Hf": 0.89}, "Po": {"effective_coordination_number": 3.51, "oxygen_bond_angstrom": 2.057, "share_of_its_oxygens_on_Si": 0.32, "share_of_its_oxygens_on_Hf": 0.53}}, "Si_O_Si_bridges": 43, "oxygens_on_one_Si": 10, "O_O_bonds": 0}, "structure_from_the_learned_potentials": {"cell_angstrom": [10.5, 10.5, 29.0], "elements": "O O O O Si O O Si O Si O Si O O O O O Si Si O O Si Si Si O Si O O O Si O O O Si Si O O O Si O Si O O Si O Si O O Si O O O O O Si O O O O O O Si O Si Si O O O Si O O Si O O Hf O O O O O Hf O Hf Hf O O O Hf Hf O Hf Hf O O Hf Hf O O O O O O O O O Hf O O Hf Hf O O O O O O O Hf O O O Hf Hf Hf O Hf Hf O O O Hf O O O Hf O O O Hf O Hf O Hf O In Po O O O O O O O Po O Po O O Po Po O In O O O O Po", "tags": "11101010110011101010101001111111010100000111000000000001100111001111000111221212221211212222211111112212122121221211212111211122221221122111212211111111111111111111111", "positions_angstrom": [[7.631, 9.744, 15.021], [7.759, 8.423, 9.374], [9.633, 2.644, 11.843], [5.884, 2.443, 5.343], [9.877, 1.653, 10.601], [0.564, 1.267, 5.258], [7.05, 1.861, 11.989], [8.22, 1.629, 8.143], [8.566, 6.015, 9.4], [4.595, 5.261, 9.932], [4.979, 0.571, 7.108], [3.121, 4.092, 7.526], [4.522, 6.892, 10.077], [0.3, 9.126, 9.497], [9.998, 1.483, 15.298], [8.508, 2.124, 5.104], [9.195, 8.364, 11.563], [9.2, 8.319, 5.72], [1.446, 8.2, 8.833], [8.0, 7.351, 5.114], [5.743, 0.85, 9.775], [5.835, 0.018, 8.362], [7.663, 8.383, 10.988], [1.862, 1.843, 8.62], [3.276, 1.653, 5.474], [4.25, 7.934, 8.861], [8.534, 1.845, 9.699], [3.479, 4.966, 8.812], [1.198, 8.483, 11.884], [0.902, 5.409, 16.84], [7.876, 4.444, 11.56], [2.382, 10.382, 13.511], [7.012, 6.582, 7.391], [7.425, 5.557, 10.517], [3.934, 6.487, 6.013], [2.909, 8.735, 9.284], [9.583, 1.3, 7.34], [5.411, 6.386, 5.318], [4.66, 1.943, 6.293], [0.157, 7.94, 5.071], [6.974, 6.236, 5.79], [10.1, 0.239, 11.381], [3.0, 2.165, 9.777], [8.126, 3.058, 12.378], [1.915, 0.639, 7.529], [9.534, 1.0, 5.736], [1.792, 3.168, 7.658], [2.84, 7.321, 5.154], [8.152, 7.243, 8.352], [7.395, 0.229, 7.955], [2.162, 9.77, 5.268], [4.149, 7.168, 7.454], [7.429, 4.682, 5.472], [3.195, 5.057, 6.238], [1.643, 8.293, 5.651], [6.927, 9.707, 11.514], [6.168, 5.0, 9.668], [9.048, 9.944, 5.469], [7.467, 2.858, 7.385], [7.061, 6.921, 11.374], [2.593, 6.343, 12.313], [6.126, 0.653, 11.351], [4.41, 3.12, 7.382], [1.981, 0.748, 5.883], [2.891, 3.221, 11.059], [0.563, 1.762, 9.557], [5.406, 9.014, 8.664], [1.544, 4.143, 10.763], [7.337, 3.072, 5.777], [9.196, 7.953, 7.323], [1.437, 8.235, 7.248], [0.003, 9.216, 11.084], [7.376, 8.603, 20.31], [0.352, 3.251, 20.325], [2.14, 0.484, 23.501], [0.388, 6.883, 23.925], [7.562, 4.599, 16.557], [2.144, 9.731, 21.917], [7.215, 1.804, 16.149], [5.641, 9.738, 21.913], [9.139, 0.485, 23.499], [5.641, 7.211, 22.114], [9.259, 9.206, 19.427], [5.64, 0.488, 23.498], [3.661, 5.578, 19.436], [0.114, 0.37, 19.755], [5.64, 1.961, 22.108], [6.192, 0.006, 16.291], [7.391, 8.325, 22.397], [7.391, 4.442, 23.87], [5.64, 5.737, 23.502], [0.392, 3.07, 22.399], [3.892, 4.442, 23.874], [0.936, 5.268, 18.444], [4.46, 7.225, 18.743], [2.1, 4.212, 19.652], [4.666, 4.088, 14.534], [5.425, 9.893, 18.071], [8.209, 3.303, 13.945], [0.107, 4.161, 16.087], [0.39, 4.44, 23.87], [9.141, 7.206, 22.104], [8.018, 0.466, 19.568], [7.394, 6.885, 23.924], [4.913, 9.951, 14.791], [7.391, 3.075, 22.396], [2.14, 7.203, 22.111], [4.7, 1.497, 16.444], [3.889, 8.323, 22.401], [9.44, 1.924, 19.611], [7.391, 9.692, 23.872], [0.389, 9.69, 23.868], [7.641, 3.423, 20.162], [2.14, 1.953, 22.109], [3.962, 8.441, 20.25], [4.882, 3.713, 17.933], [3.888, 6.883, 23.929], [5.59, 4.019, 19.732], [9.142, 1.956, 22.11], [0.36, 8.273, 20.387], [2.813, 8.125, 17.933], [1.368, 8.644, 16.399], [3.89, 3.074, 22.399], [8.769, 3.163, 15.908], [2.479, 5.23, 16.31], [1.94, 9.321, 19.529], [2.14, 5.734, 23.502], [5.64, 4.489, 21.915], [3.89, 1.633, 23.925], [3.892, 9.692, 23.874], [4.015, 1.721, 18.358], [7.389, 1.635, 23.923], [9.138, 9.734, 21.914], [0.374, 9.082, 18.062], [6.159, 10.253, 19.859], [9.141, 4.483, 21.913], [0.39, 1.632, 23.928], [8.928, 6.891, 18.763], [1.066, 1.911, 16.665], [2.751, 2.617, 12.526], [9.14, 5.736, 23.496], [3.785, 3.128, 20.297], [0.391, 8.32, 22.396], [2.143, 4.482, 21.918], [8.351, 5.49, 20.106], [3.101, 8.482, 13.061], [2.259, 2.585, 15.179], [9.704, 2.332, 17.709], [2.187, 2.776, 18.152], [0.333, 6.829, 16.376], [5.914, 7.223, 17.275], [4.184, 4.24, 11.111], [2.55, 7.805, 14.792], [7.921, 7.198, 16.966], [1.864, 0.171, 16.551], [9.303, 10.422, 14.17], [1.25, 6.673, 9.397], [3.033, 0.404, 19.375], [3.914, 1.137, 14.0], [0.92, 5.998, 11.308], [8.086, 9.126, 17.603], [5.788, 3.482, 16.156], [10.454, 9.061, 14.966], [5.688, 1.694, 19.459], [4.749, 0.505, 12.151], [6.354, 5.845, 19.581], [2.702, 4.422, 14.429]]}, "structure_after_r2SCAN": {"cell_angstrom": [10.5, 10.5, 29.0], "elements": "O O O O Si O O Si O Si O Si O O O O O Si Si O O Si Si Si O Si O O O Si O O O Si Si O O O Si O Si O O Si O Si O O Si O O O O O Si O O O O O O Si O Si Si O O O Si O O Si O O Hf O O O O O Hf O Hf Hf O O O Hf Hf O Hf Hf O O Hf Hf O O O O O O O O O Hf O O Hf Hf O O O O O O O Hf O O O Hf Hf Hf O Hf Hf O O O Hf O O O Hf O O O Hf O Hf O Hf O In Po O O O O O O O Po O Po O O Po Po O In O O O O Po", "tags": "11101010110011101010101001111111010100000111000000000001100111001111000111221212221211212222211111112212122121221211212111211122221221122111212211111111111111111111111", "positions_angstrom": [[7.035, 9.477, 14.851], [7.734, 8.421, 9.358], [9.568, 2.596, 11.882], [5.884, 2.443, 5.343], [9.881, 1.621, 10.629], [0.564, 1.267, 5.258], [7.001, 1.791, 11.911], [8.22, 1.629, 8.143], [8.545, 6.009, 9.391], [4.54, 5.265, 9.954], [4.979, 0.571, 7.108], [3.121, 4.092, 7.526], [4.462, 6.898, 10.089], [0.259, 9.104, 9.492], [9.349, 1.204, 15.144], [8.508, 2.124, 5.104], [9.114, 8.372, 11.556], [9.2, 8.319, 5.72], [1.436, 8.201, 8.841], [8.0, 7.351, 5.114], [5.687, 0.84, 9.762], [5.835, 0.018, 8.362], [7.594, 8.361, 10.964], [1.862, 1.843, 8.62], [3.276, 1.653, 5.474], [4.228, 7.945, 8.861], [8.556, 1.833, 9.694], [3.455, 4.962, 8.812], [1.134, 8.341, 11.834], [0.255, 5.123, 16.732], [7.85, 4.396, 11.48], [2.076, 10.281, 13.346], [7.012, 6.582, 7.391], [7.384, 5.536, 10.478], [3.934, 6.487, 6.013], [2.897, 8.772, 9.26], [9.583, 1.3, 7.34], [5.411, 6.386, 5.318], [4.66, 1.943, 6.293], [0.157, 7.94, 5.071], [6.974, 6.236, 5.79], [10.094, 0.204, 11.408], [3.004, 2.177, 9.754], [8.027, 3.01, 12.314], [1.915, 0.639, 7.529], [9.534, 1.0, 5.736], [1.792, 3.168, 7.658], [2.84, 7.321, 5.154], [8.152, 7.243, 8.352], [7.395, 0.229, 7.955], [2.162, 9.77, 5.268], [4.149, 7.168, 7.454], [7.429, 4.682, 5.472], [3.195, 5.057, 6.238], [1.643, 8.293, 5.651], [6.812, 9.658, 11.498], [6.106, 4.997, 9.653], [9.048, 9.944, 5.469], [7.467, 2.858, 7.385], [7.013, 6.89, 11.344], [2.421, 6.133, 12.492], [6.009, 0.616, 11.345], [4.41, 3.12, 7.382], [1.981, 0.748, 5.883], [2.804, 3.24, 11.021], [0.578, 1.728, 9.588], [5.403, 9.009, 8.655], [1.472, 4.154, 10.706], [7.337, 3.072, 5.777], [9.196, 7.953, 7.323], [1.437, 8.235, 7.248], [-0.027, 9.17, 11.092], [6.521, 8.316, 20.164], [-0.497, 2.942, 20.204], [1.274, 0.163, 23.389], [-0.479, 6.562, 23.813], [6.916, 4.325, 16.512], [1.277, 9.41, 21.805], [6.613, 1.531, 15.983], [4.774, 9.417, 21.801], [8.273, 0.164, 23.387], [4.774, 6.89, 22.002], [8.436, 8.945, 19.328], [4.774, 0.167, 23.386], [2.835, 5.212, 19.379], [-0.742, 0.082, 19.679], [4.774, 1.64, 21.996], [5.65, -0.297, 16.219], [6.525, 8.004, 22.285], [6.524, 4.122, 23.758], [4.773, 5.417, 23.39], [-0.475, 2.75, 22.287], [3.025, 4.121, 23.762], [0.174, 4.94, 18.322], [3.648, 6.835, 18.701], [1.273, 3.834, 19.562], [4.043, 3.942, 14.559], [4.584, 9.783, 17.94], [7.899, 3.278, 13.869], [-0.454, 3.844, 15.937], [-0.476, 4.12, 23.758], [8.274, 6.885, 21.992], [7.173, 0.196, 19.436], [6.527, 6.564, 23.812], [4.327, 9.644, 14.694], [6.525, 2.754, 22.284], [1.274, 6.883, 21.999], [4.112, 1.226, 16.233], [3.023, 8.002, 22.289], [8.615, 1.638, 19.476], [6.524, 9.372, 23.76], [-0.478, 9.369, 23.756], [6.797, 3.146, 20.013], [1.274, 1.633, 21.998], [3.138, 8.106, 20.146], [4.067, 3.358, 17.822], [3.022, 6.562, 23.817], [4.717, 3.682, 19.643], [8.275, 1.636, 21.998], [-0.509, 7.974, 20.261], [1.981, 7.779, 17.899], [0.645, 8.355, 16.36], [3.023, 2.753, 22.287], [8.164, 2.915, 15.841], [1.854, 4.982, 16.255], [1.137, 9.011, 19.472], [1.273, 5.413, 23.391], [4.773, 4.168, 21.803], [3.023, 1.313, 23.813], [3.025, 9.371, 23.762], [3.272, 1.289, 18.18], [6.523, 1.314, 23.811], [8.271, 9.413, 21.802], [-0.461, 8.846, 17.93], [5.323, 9.967, 19.778], [8.275, 4.162, 21.801], [-0.476, 1.311, 23.816], [8.058, 6.625, 18.616], [0.422, 1.61, 16.506], [2.569, 2.555, 12.45], [8.274, 5.416, 23.384], [2.936, 2.774, 20.192], [-0.475, 7.999, 22.284], [1.276, 4.162, 21.806], [7.471, 5.227, 20.009], [2.996, 8.429, 13.374], [1.731, 2.271, 15.023], [9.034, 2.026, 17.576], [1.467, 2.431, 18.012], [-0.322, 6.523, 16.216], [5.06, 6.953, 17.14], [4.112, 4.24, 11.128], [2.085, 7.726, 14.914], [7.038, 6.922, 16.869], [1.267, -0.101, 16.492], [8.693, 10.156, 14.012], [1.285, 6.678, 9.409], [2.247, 0.075, 19.304], [3.495, 1.108, 13.911], [0.864, 6.019, 11.311], [7.14, 8.899, 17.434], [5.156, 3.213, 16.154], [9.884, 8.845, 14.782], [4.862, 1.419, 19.382], [4.668, 0.511, 12.187], [5.474, 5.546, 19.421], [2.089, 4.194, 14.403]]}, "run_times": ["melt and quench of 2 cells with the learned potential PET-MAD, 64 runs (167 atoms): 2,156 to 4,934 s each on 4 vCPUs (AMD EPYC, Intel Xeon).", "r²SCAN relaxation, 125 runs (167 atoms): 555 to 2,486 s each on 16 vCPUs (AMD EPYC, Intel Xeon).", "HSE06 single point, 4 runs (167 atoms): 668 to 1,699 s each on 16 vCPUs (AMD EPYC, Intel Xeon)."]}